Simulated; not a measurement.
{"formula": "Sr2AgUS5", "space_group": "Cmc2_1", "property": "relaxed structure and formation energy", "method": {"name": "r²SCAN+rVV10", "program": "dft", "known_error": "On compounds of Pa to Cm in our tests, with or without rVV10, it missed over 50 measured formation enthalpies by 0.07 to 0.08 eV per atom and 147 volumes by 2.2% on average. Its competing phases and elements may have used any of our builds. Put on one zero, their energies agreed within 0.13 meV per atom in nine of ten, but about one magnetic run in fifty ended in another state."}, "notes": ["A learned potential took the relaxation's first steps, and DFT finished it. No distortion of lower symmetry was looked for, except any that an order of spins or orbitals brings, so the crystal may be unstable against one.", "The values with spin–orbit coupling rest on a further run, with no atom moved and the spins started along c. All the others leave it out. With Pa to Cm we haven't tested the coupling's effect on the formation energy against measurement, and it can differ much between functionals and between programs.", "The hull is built from a list of measured and predicted phases of these elements, in the same method. Most of those were relaxed by a learned potential and then loosely by DFT, which in a few left the potential's cell as it was.", "In our tests the cohesive energies of 22 transition metals missed by 0.4 eV per atom on average, and a compound carries its elements' errors in proportion.", "In our tests the cohesive energies of Th to Cm missed by up to 1 eV per atom.", "A label such as Sr1 counts that element's sites, in the structure's order.", "Our list of phases has no other structure of this formula, so none was compared.", "A partly filled 5f shell has several states in r²SCAN, and a calculation can end in one that is up to 0.1 eV per atom above the lowest, with another gap and another ranking of the magnetic orders.", "The moments on uranium are the spins alone, without the orbital moment, which opposes the spin and is usually as large or larger. The real moments on uranium, and their order, may be quite different, or they may vanish.", "Uranium has no stable isotope, so this crystal is radioactive.", "Its gap is called direct or indirect in the zone of the magnetic cell, which is twice as large as the crystal's primitive cell and folds its bands. r²SCAN puts the filled 5f levels of uranium too high and the empty ones too low, so the real gap may be much wider than r²SCAN's.", "With spin–orbit coupling a gap in r²SCAN+rVV10 is usually too narrow, so it needn't be nearer the real one than the gap without.", "r²SCAN+rVV10 can choose the wrong magnetic order, or give one to a crystal that really has none."], "caution": "Some of these results are doubtful; see the notes after them.", "structure": {"cell": {"a": 4.081, "b": 17.143, "c": 12.458}, "sites": [["Ag", "4a", 0, 0.0571, 0], ["Sr", "4a", 0, 0.381, 0.1314], ["Sr", "4a", 0, 0.4017, 0.7665], ["U", "4a", 0, 0.2897, 0.4261], ["S", "4a", 0, 0.0033, 0.6778], ["S", "4a", 0, 0.1395, 0.4426], ["S", "4a", 0, 0.205, 0.0666], ["S", "4a", 0, 0.2207, 0.7847], ["S", "4a", 0, 0.4337, 0.3849]], "relaxed_in": "r²SCAN+rVV10", "before_relaxation": {"source": "a calculated one from the Alexandria database", "space_group": "Cmc2_1", "cell": {"a": 4.093, "b": 17.373, "c": 12.757}, "sites": [["Ag", "4a", 0, 0.0652, 0], ["Sr", "4a", 0, 0.3807, 0.1282], ["Sr", "4a", 0, 0.4082, 0.7718], ["U", "4a", 0, 0.2852, 0.4182], ["S", "4a", 0, 0.0023, 0.6707], ["S", "4a", 0, 0.1367, 0.44], ["S", "4a", 0, 0.2107, 0.0537], ["S", "4a", 0, 0.2258, 0.78], ["S", "4a", 0, 0.4287, 0.3813]]}}, "values": {"formation_energy_eV_per_atom": -1.735, "energy_above_hull_meV_per_atom": 13, "cohesive_energy_eV_per_atom": 4.9, "band_gap_eV": 0.49, "gap_is_direct": false, "least_direct_gap_eV": 0.56, "density_g_per_cm3": 5.19, "volume_Å3_per_atom": 24.21, "magnetic_order": "antiferromagnetic", "kind_of_order_is_decided_in_this_method": true, "net_moment_μB_per_formula_unit": 0.0, "formation_energy_with_spin_orbit_eV_per_atom": -1.744, "band_gap_with_spin_orbit_eV": 0.37, "dimensions_of_bonding": 3, "is_polar": true, "nearest_neighbours_Å": {"Ag–S": 2.44, "U–S": 2.52, "Sr–S": 2.9}, "neighbours": {"Ag": "4 S (1 at 2.44, 2 at 2.50 and 1 at 2.67 Å) and 2 U at 3.45 Å [AgS₄, with angles of 97, 109 and 123°]", "Sr1": "8 S at 2.90 to 3.29 Å", "Sr2": "8 S (6 at 2.90 to 3.18 and 2 at 3.70 Å)", "U": "6 S at 2.52 to 2.70 Å and 2 Ag at 3.45 Å [US₆ octahedron, angles 82 to 99°]", "S1": "1 Ag at 2.44 Å and 4 Sr at 2.90 Å", "S2": "1 U at 2.58 Å and 4 Sr (2 at 3.08 and 2 at 3.13 Å)", "S3": "1 Ag at 2.67 Å, 2 U at 2.69 Å and 3 Sr (1 at 3.12 and 2 at 3.70 Å)", "S4": "2 U at 2.70 Å (98° apart) and 3 Sr (1 at 3.11 and 2 at 3.29 Å)", "S5": "2 Ag at 2.50 Å, 1 U at 2.52 Å and 2 Sr at 3.18 and 3.28 Å"}, "shortest_distances_of_other_pairs_Å": {"Ag–Sr": 3.96, "Sr–U": 3.99}, "lowest_mixture_of_other_formulas": [{"formula": "SrU2S5", "space_group": "P2_1/c", "share_of_atoms": 0.37, "formation_energy_eV_per_atom": -2.016, "structure_is_from": "the Materials Project"}, {"formula": "SrS", "space_group": "Fm-3m", "share_of_atoms": 0.352, "formation_energy_eV_per_atom": -2.489, "structure_is_from": "the Materials Project"}, {"formula": "Ag5US6", "space_group": "C2/m", "share_of_atoms": 0.222, "formation_energy_eV_per_atom": -0.544, "structure_is_from": "Alexandria"}, {"formula": "AgS2", "space_group": "Pa-3", "share_of_atoms": 0.056, "formation_energy_eV_per_atom": -0.093, "structure_is_by_analogy": true}], "energy_above_that_mixture_meV_per_atom": 13}, "notes_on_the_results": {"notes": ["Through its 4 S, Ag shares edges with 2 Sr and 2 U, and corners with 2 Ag (Ag–S–Ag 109°) and 7 Sr. Through its 8 S, Sr1 shares faces with 3 Sr and 1 U, edges with 3 Sr and 2 U, and corners with 5 Ag, 4 Sr and 2 U. Through its 8 S, Sr2 shares faces with 3 Sr, edges with 2 Ag, 3 Sr and 3 U, and corners with 2 Ag, 4 Sr and 3 U. Through its 6 S, U shares a face with 1 Sr, edges with 2 Ag, 5 Sr and 2 U, and corners with 5 Sr.", "The formation energy is relative to fcc Ag, fcc Sr (ferromagnetic in r²SCAN+rVV10, unlike the real metal; the moments lower that metal by about 8 meV per Sr atom), α-U and orthorhombic S₈.", "Spin–orbit coupling changes the gap by at most a third, and on average narrows the direct gaps by under a third of the least one, so the bands are taken not to be inverted by it. Its band edges weren't searched for again with spin–orbit coupling, so its gap with that may be too wide."]}, "run_times": {"relaxation_and_ground_state": ["The learned potential PET-OMat, first guess at the structure, which DFT may not use (18 atoms): 13 s on 4 vCPUs (AMD EPYC).", "r²SCAN+rVV10 single point, 2 runs (18 atoms, 24 k-points): 23 s (light settings) and 59 s (spin-polarised) on 4 vCPUs (Intel Xeon).", "r²SCAN+rVV10 single point, 6 runs (spin-polarised): from 15 s (18 atoms, 48 k-points, light settings) to 81 s (36 atoms, 72 k-points) on 16 vCPUs, summing to 3.4 min.", "r²SCAN+rVV10 relaxation (18 atoms, 81 k-points, spin-polarised, 9 steps): 9.7 min on 16 vCPUs (Intel Xeon).", "r²SCAN+rVV10 single point (18 atoms, 24 k-points, spin-polarised, light settings): 1.9 min on 4 vCPUs (Intel Xeon).", "r²SCAN+rVV10 single point, 5 runs (spin-polarised, light settings): from 30 s (18 atoms, 24 k-points) to 89 s (36 atoms, 12 k-points) on 16 vCPUs, summing to 4.8 min.", "r²SCAN+rVV10 single point with band energies, 3 runs (36 atoms, spin-polarised): from 55 s (12 k-points, bands at 15 k-points) to 3.5 min (72 k-points, bands at 86 k-points) on 16 vCPUs (AMD EPYC), summing to 7.3 min.", "r²SCAN+rVV10+SOC single point with band energies (36 atoms, 12 k-points, bands at 15 k-points): 69 s on 16 vCPUs (AMD EPYC).", "Together these used 7.2 vCPU-hours."]}}